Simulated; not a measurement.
{"formula": "Cs2GeCl5F", "space_group": "I4mm", "property": "band gap", "method": {"name": "HSE06, without phonons or spin–orbit coupling, but for the values that name the coupling", "program": "dft", "known_error": "In our tests on 31 oxides and halides of Zn, Cd, Ga, In, Ge, Sn or Sb, HSE06's gap was nearly always narrower than the measured one, by 0.55 eV on average."}, "values": {"band_gap_eV": 3.86, "gap_type": "direct", "valence_top_at": "Γ", "conduction_bottom_at": "Γ", "least_direct_gap_eV": 3.86, "band_gap_with_spin_orbit_eV": 3.86}, "structure": {"cell": {"a": 7.065, "c": 10.162}, "sites": [["Cs", "4b", 0, 0.5, 0], ["Ge", "2a", 0, 0, 0.249], ["Cl", "2a", 0, 0, 0.4774], ["Cl", "8c", 0.2314, 0.2314, 0.2481], ["F", "2a", 0, 0, 0.0723]], "relaxed_in": "r²SCAN+rVV10", "starting_structure": "a calculated one from the Alexandria database"}, "ground_state": {"method": "r²SCAN+rVV10", "program": "dft", "energy_above_hull_meV_per_atom": 17, "band_gap_eV": 2.91, "magnetic_order": "none"}, "notes_on_the_results": {"notes": ["Spin–orbit coupling doesn't change the gap in r²SCAN on this structure, and so is taken not to change HSE06's."]}, "run_times": {"this_property": ["HSE06 single point with band energies (9 atoms, 75 k-points, bands at 4 k-points): 16 s on 16 vCPUs (AMD EPYC).", "r²SCAN single point, 2 runs (9 atoms): 8 s (144 k-points) and 11 s (75 k-points) on 4 vCPUs.", "r²SCAN single point with band energies, 2 runs (9 atoms, 75 k-points): 6 s (bands at 8 k-points) and 21 s (bands at 42 k-points) on 4 vCPUs.", "r²SCAN+SOC single point with band energies (9 atoms, 75 k-points, with a search for the band edges over many further k-points): 19 s on 16 vCPUs (AMD EPYC).", "Together these used 12 vCPU-minutes.", "Of these, the runs added for a study of the band edges with spin–orbit coupling (methods run: r²SCAN, r²SCAN+SOC) used 8.1 vCPU-minutes.", "A calculation may also rest on runs that weren't added for it."]}}